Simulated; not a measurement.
{"formula": "NiCoAsO6", "space_group": "P-31c", "property": "magnetic moments under pressure", "method": {"name": "r²SCAN+U (U = 2.4 eV on Ni and 2.3 eV on Co), from cells of slightly less and more volume with the shape and atoms relaxed, at 0 K", "program": "dft", "known_error": "In our tests of r²SCAN on three strongly magnetic metals, the net moment's fall with pressure was within 12% of the measured one in two of them, but three times too small in YFe₂, and in 29 crystals whose d ln m/d ln V was 1 or more, another meta-GGA found no magnetic order in half, and typically differed by a factor of two in the rest."}, "notes": ["The remaining notes are on the crystal's structure and ground state.", "r²SCAN+U can choose the wrong magnetic order, or give one to a crystal that really has none."], "caution": "Some of these results are doubtful; see the notes after them.", "values": {"log_moment_slope_with_log_volume": 0.05, "hydrostatic_bulk_modulus_GPa": 164}, "structure": {"cell": {"a": 4.79, "c": 8.529}, "sites": [["Ni", "2b", 0, 0, 0], ["Co", "2c", "1/3", "2/3", 0.25], ["As", "2d", "2/3", "1/3", 0.25], ["O", "12i", 0.0041, 0.3549, 0.6348]], "relaxed_in": "r²SCAN+U (U = 2.4 eV on Ni and 2.3 eV on Co)", "starting_structure": "a calculated one from the Alexandria database"}, "ground_state": {"method": "r²SCAN+U", "program": "dft", "energy_above_hull_meV_per_atom": 129, "magnetic_order": "ferromagnetic"}, "notes_on_the_results": {"notes": ["With 2% less and more volume (steps of 0.02 in ln V), and the shape and atoms relaxed, in the same magnetic order, the pressure changes by +3.47 and −3.11 GPa, which is a bulk modulus of 164 GPa. Each 1% of volume changes a by 0.20% and c by 0.61%.", "The integral of the spin density's size, which is 0.46 μB per atom, changes by −0.08% when squeezed and by +0.10% when stretched, so d ln m/d ln V is 0.05. The net moment doesn't change.", "Its elastic constants didn't settle whether the structure is mechanically stable, and these results are for it with its symmetry kept.", "The remaining notes are on the crystal's structure and ground state.", "The Ni and Co ions lie on a symmetry axis and, by a rough count from the net moment, may have their d level partly filled, and no run started from a Jahn–Teller distortion that alternates from ion to ion. So r²SCAN+U could have missed a gap that needs such a distortion, or an order of the orbitals or charges.", "The crystal comes out as a metal with its U, which suits insulators: a U favours moments, and an order of charges or orbitals that would open a gap can be missed."]}, "run_times": {"this_property": ["r²SCAN+U relaxation in a fixed cell, 5 runs (18 atoms, 600 k-points, spin-polarised): from 27 s (2 steps) to 47 s (4 steps) on 16 vCPUs (AMD EPYC), summing to 3.0 min."]}}